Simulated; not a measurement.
{"material": "Ca(001) on CaF₂(110) (fluorite structure)", "family": "metal films on oxides and halides", "design": {"metal": "Ca(001)", "substrate": "CaF2(110)"}, "interface": "Ca(001) on CaF₂(110) (fluorite structure)", "metal_structure": "fcc", "model": "A clean film on a clean face, at 0 K. It is strained to a common cell with at least six of its atoms to a layer, and never to a smaller one or a multiple of that, even where the two lattices match, so it usually meets the face at many different sites. The work of adhesion is the work to part them, or twice the metal's surface energy if that is less. The contact angle follows from it by the Young–Dupré equation.", "method": "r²SCAN+rVV10 with PAW at 450 eV, in the DFT code. The learned potential PET-MAD searched for the face's reconstruction and the film's placing, and DFT relaxed the lowest that it found, with the ceramic's lower half held and the film's outer layers rigid. There is no dipole correction. Each material's crystal and surface energy, and an insulator's band edges, were calculated once beforehand, and aren't among this design's timed runs.", "check_against_measurements": {"summary": "The work of adhesion was compared with published wetting, mostly read at second hand (Harding 1970, Ogino 1973, Li 1992, Gladkikh 2015, and others). Nearly all is of liquid drops, whose works were divided by 0.78, the median ratio of the liquids' measured tensions to the calculated surface energies. On 46 pairs, changes were 0.73 J/m² off, against 0.84 for predicting none, but changes of substrate alone were no better than predicting none, and Fe, Co and Ni on silica came out about 1 J/m² too low. So the least change is supported only for a change of metal. A single contact angle, fitted to all pairs, does better, at 0.60. Pairs that reacted in the laboratory were left out, though some are allowed here, such as Ti on MgO. The angle was not scored, and the height and the barrier are unchecked. Three pairs that were found later, on Y₂O₃ and BaTiO₃, were missed by 0.4 to 0.6 J/m², and leave those figures nearly as they are. Only 16 of the listed crystals were compared, so the rest are unchecked, as are films of Sb, Bi and compounds.", "properties": {"work of adhesion": {"bar": "missed, with an error in a change of 0.73 J/m² where at most 0.45 was allowed, and 73% of signs right where 80% were needed", "least_change_taken_as_resolved": "0.8 J/m²"}}, "failed": {"a work of adhesion's change between two substrates": "an error in a change of 0.68 J/m², against a bar of 0.45 and 0.60 for predicting no change"}}, "known_limit": "The work to part is the strained film's, while the metal's surface energy is the unstrained one. The contact angle, the cap on the work of adhesion and any interface energy therefore mix the two, and may be biased where the strain changes the film's area by over 5%, as it does in this cell. The size of that bias wasn't calculated.", "work_of_adhesion_J_per_m2": 0.48, "work_to_part_J_per_m2": 0.48, "work_to_part_before_sides_relax_J_per_m2": 0.92, "work_to_part_by_PET_MAD_J_per_m2": 0.66, "given_back_as_sides_relax_J_per_m2": {"film": 0.28, "ceramic": 0.16}, "contact_angle_degrees": 97, "metal_surface_energy_J_per_m2": 0.55, "ceramic_surface_energy_mean_of_both_faces_J_per_m2": 0.86, "first_layer_above_highest_ceramic_atom_angstrom": 2.02, "first_layer_to_nearest_ceramic_atom": {"Ca–F": {"least_angstrom": 2.32, "mean_angstrom": 2.87, "film_atoms": 10, "film_atoms_near_the_least": 7, "near_means_within_angstrom": 0.35}, "Ca–Ca": {"least_angstrom": 3.38, "mean_angstrom": 3.65, "film_atoms": 10, "film_atoms_near_the_least": 5, "near_means_within_angstrom": 0.35}}, "in_the_top_angstrom_of_a_cell_of_the_bare_face": "2 F and 1 Ca", "area_angstrom2": 145.2, "film_principal_strains": [-0.0238, -0.0336], "angle_as_laid_between_film_shortest_in_plane_bond_and_face_shortest_repeat_degrees": 45.3, "k_mesh": [5, 1, 1], "electron_barrier_with_HSE06_edges_eV": 1.62, "ceramic_HSE06_gap_on_its_mesh_eV": 9.53, "barrier_range_over_the_middle_atoms_eV": 0.45, "barrier_definition": "The bulk's HSE06 conduction edge, lined up on the electrostatic potential at the slab's middle atoms, less the slab's r²SCAN+rVV10 Fermi level. The range is the span of those atoms' line-ups. That span is between single sites of a thin, relaxed slab, and isn't the mean's error. In 173 test designs the innermost atoms alone moved the mean by at most about 0.25 eV.", "bulk_HSE06_and_r2SCAN_edges_seconds_on_16_CPUs": 4, "structure_relaxed_by_PET_MAD": {"cell_angstrom": [[0.0, 5.416, 0.0], [-26.809, 0.0, 0.0], [0.0, 0.0, 30.285]], "elements": ["F", "F", "F", "F", "F", "F", "F", "F", "F", "F", "F", "F", "F", "F", "Ca", "Ca", "Ca", "Ca", "Ca", "Ca", "Ca", "F", "F", "F", "F", "F", "F", "F", "F", "F", "F", "F", "F", "F", "F", "Ca", "Ca", "Ca", "Ca", "Ca", "Ca", "Ca", "F", "F", "F", "F", "F", "F", "F", "F", "F", "F", "F", "F", "F", "F", "Ca", "Ca", "Ca", "Ca", "Ca", "Ca", "Ca", "F", "F", "F", "F", "F", "F", "F", "F", "F", "F", "F", "F", "F", "F", "Ca", "Ca", "Ca", "Ca", "Ca", "Ca", "Ca", "F", "F", "F", "F", "F", "F", "F", "F", "F", "F", "F", "F", "F", "F", "Ca", "Ca", "Ca", "Ca", "Ca", "Ca", "Ca", "Ca", "Ca", "Ca", "Ca", "Ca", "Ca", "Ca", "Ca", "Ca", "Ca", "Ca", "Ca", "Ca", "Ca", "Ca", "Ca", "Ca", "Ca", "Ca", "Ca", "Ca", "Ca", "Ca", "Ca", "Ca", "Ca", "Ca", "Ca", "Ca", "Ca", "Ca", "Ca", "Ca", "Ca", "Ca", "Ca", "Ca", "Ca", "Ca", "Ca"], "positions_angstrom": [[-21.064, 4.127, 5.501], [-17.234, 4.127, 5.501], [-13.404, 4.127, 5.501], [-9.575, 4.127, 5.501], [-5.745, 4.127, 5.501], [-1.915, 4.127, 5.501], [-24.894, 4.127, 5.501], [-21.064, 1.294, 5.5], [-17.234, 1.294, 5.5], [-13.404, 1.294, 5.5], [-9.575, 1.294, 5.5], [-5.745, 1.294, 5.5], [-1.915, 1.294, 5.5], [-24.894, 1.294, 5.5], [-22.979, 0.002, 5.657], [-19.149, 0.002, 5.657], [-15.319, 0.002, 5.657], [-11.49, 0.002, 5.657], [-7.66, 0.002, 5.657], [-3.83, 0.002, 5.657], [-0.0, 0.002, 5.657], [-22.979, 1.362, 7.443], [-19.149, 1.362, 7.443], [-15.319, 1.362, 7.443], [-11.49, 1.362, 7.443], [-7.66, 1.362, 7.443], [-3.83, 1.362, 7.443], [-0.0, 1.362, 7.443], [-22.979, 4.058, 7.443], [-19.149, 4.058, 7.443], [-15.319, 4.058, 7.443], [-11.49, 4.058, 7.443], [-7.66, 4.058, 7.443], [-3.83, 4.058, 7.443], [-0.0, 4.058, 7.443], [-21.064, 2.71, 7.361], [-17.234, 2.71, 7.361], [-13.404, 2.71, 7.361], [-9.574, 2.71, 7.361], [-5.745, 2.71, 7.361], [-1.915, 2.71, 7.361], [-24.894, 2.71, 7.361], [-21.064, 4.062, 9.341], [-17.234, 4.062, 9.341], [-13.404, 4.062, 9.341], [-9.574, 4.062, 9.341], [-5.745, 4.062, 9.341], [-1.915, 4.062, 9.341], [-24.894, 4.062, 9.341], [-21.064, 1.354, 9.341], [-17.234, 1.354, 9.341], [-13.404, 1.354, 9.341], [-9.574, 1.354, 9.341], [-5.745, 1.354, 9.341], [-1.915, 1.354, 9.341], [-24.894, 1.354, 9.341], [-22.979, 0.0, 9.342], [-19.149, 0.0, 9.342], [-15.319, 0.0, 9.342], [-11.489, 0.0, 9.342], [-7.66, 0.0, 9.342], [-3.83, 0.0, 9.342], [0.0, 0.0, 9.342], [-23.027, 1.383, 11.256], [-19.148, 1.324, 11.255], [-15.267, 1.384, 11.255], [-11.483, 1.377, 11.349], [-7.701, 1.364, 11.254], [-3.786, 1.367, 11.253], [-0.004, 1.377, 11.347], [-22.891, 4.077, 11.409], [-19.149, 4.048, 11.636], [-15.404, 4.076, 11.408], [-11.481, 4.077, 11.354], [-7.571, 4.068, 11.4], [-3.918, 4.068, 11.399], [-0.006, 4.077, 11.354], [-21.04, 2.661, 11.17], [-17.256, 2.66, 11.17], [-13.4, 2.735, 11.227], [-9.563, 2.728, 11.213], [-5.744, 2.655, 11.141], [-1.922, 2.728, 11.213], [-24.895, 2.735, 11.228], [-21.186, 4.606, 14.239], [-17.088, 4.605, 14.239], [-13.428, 4.096, 13.422], [-9.478, 4.093, 13.388], [-5.738, 4.538, 14.115], [-2.0, 4.093, 13.39], [-24.857, 4.097, 13.422], [-21.073, 1.504, 13.123], [-17.218, 1.499, 13.119], [-13.404, 1.422, 13.395], [-9.494, 1.416, 13.365], [-5.742, 1.487, 13.114], [-1.986, 1.415, 13.366], [-24.885, 1.422, 13.392], [-22.97, 0.13, 13.123], [-19.144, 0.224, 13.341], [-15.315, 0.129, 13.119], [-11.468, 0.018, 13.18], [-7.614, 0.105, 13.135], [-3.867, 0.106, 13.13], [-0.012, 0.018, 13.181], [-27.251, 5.404, 16.859], [-24.84, 8.136, 15.368], [-32.545, 5.255, 16.242], [-29.108, 8.135, 15.288], [-37.82, 5.408, 16.85], [-35.977, 8.139, 15.285], [-43.457, 5.241, 16.35], [-40.247, 8.135, 15.368], [-48.435, 5.24, 16.352], [-45.943, 8.022, 16.583], [-27.174, 8.073, 19.232], [-24.423, 5.341, 19.08], [-32.543, 8.022, 18.98], [-29.976, 5.323, 19.12], [-37.91, 8.076, 19.229], [-35.108, 5.32, 19.122], [-43.187, 8.028, 19.108], [-40.656, 5.342, 19.076], [-48.705, 8.028, 19.107], [-45.947, 5.314, 19.226], [-27.18, 5.327, 22.011], [-24.5, 8.035, 22.011], [-32.542, 5.327, 22.011], [-29.861, 8.035, 22.011], [-37.904, 5.327, 22.011], [-35.223, 8.035, 22.011], [-43.266, 5.327, 22.011], [-40.585, 8.035, 22.011], [-48.627, 5.327, 22.011], [-45.946, 8.035, 22.011], [-27.18, 8.035, 24.785], [-24.5, 5.327, 24.785], [-32.542, 8.035, 24.785], [-29.861, 5.327, 24.785], [-37.904, 8.035, 24.785], [-35.223, 5.327, 24.785], [-43.266, 8.035, 24.785], [-40.585, 5.327, 24.785], [-48.627, 8.035, 24.785], [-45.946, 5.327, 24.785]]}, "structure_relaxed_by_DFT": {"cell_angstrom": [[0.0, 5.416, 0.0], [-26.809, 0.0, 0.0], [0.0, 0.0, 30.285]], "elements": ["F", "F", "F", "F", "F", "F", "F", "F", "F", "F", "F", "F", "F", "F", "Ca", "Ca", "Ca", "Ca", "Ca", "Ca", "Ca", "F", "F", "F", "F", "F", "F", "F", "F", "F", "F", "F", "F", "F", "F", "Ca", "Ca", "Ca", "Ca", "Ca", "Ca", "Ca", "F", "F", "F", "F", "F", "F", "F", "F", "F", "F", "F", "F", "F", "F", "Ca", "Ca", "Ca", "Ca", "Ca", "Ca", "Ca", "F", "F", "F", "F", "F", "F", "F", "F", "F", "F", "F", "F", "F", "F", "Ca", "Ca", "Ca", "Ca", "Ca", "Ca", "Ca", "F", "F", "F", "F", "F", "F", "F", "F", "F", "F", "F", "F", "F", "F", "Ca", "Ca", "Ca", "Ca", "Ca", "Ca", "Ca", "Ca", "Ca", "Ca", "Ca", "Ca", "Ca", "Ca", "Ca", "Ca", "Ca", "Ca", "Ca", "Ca", "Ca", "Ca", "Ca", "Ca", "Ca", "Ca", "Ca", "Ca", "Ca", "Ca", "Ca", "Ca", "Ca", "Ca", "Ca", "Ca", "Ca", "Ca", "Ca", "Ca", "Ca", "Ca", "Ca", "Ca", "Ca", "Ca", "Ca"], "positions_angstrom": [[-21.064, 4.127, 5.501], [-17.234, 4.127, 5.501], [-13.404, 4.127, 5.501], [-9.575, 4.127, 5.501], [-5.745, 4.127, 5.501], [-1.915, 4.127, 5.501], [-24.894, 4.127, 5.501], [-21.064, 1.294, 5.5], [-17.234, 1.294, 5.5], [-13.404, 1.294, 5.5], [-9.575, 1.294, 5.5], [-5.745, 1.294, 5.5], [-1.915, 1.294, 5.5], [-24.894, 1.294, 5.5], [-22.979, 0.002, 5.657], [-19.149, 0.002, 5.657], [-15.319, 0.002, 5.657], [-11.49, 0.002, 5.657], [-7.66, 0.002, 5.657], [-3.83, 0.002, 5.657], [-0.0, 0.002, 5.657], [-22.979, 1.362, 7.443], [-19.149, 1.362, 7.443], [-15.319, 1.362, 7.443], [-11.49, 1.362, 7.443], [-7.66, 1.362, 7.443], [-3.83, 1.362, 7.443], [-0.0, 1.362, 7.443], [-22.979, 4.058, 7.443], [-19.149, 4.058, 7.443], [-15.319, 4.058, 7.443], [-11.49, 4.058, 7.443], [-7.66, 4.058, 7.443], [-3.83, 4.058, 7.443], [-0.0, 4.058, 7.443], [-21.064, 2.71, 7.361], [-17.234, 2.71, 7.361], [-13.404, 2.71, 7.361], [-9.574, 2.71, 7.361], [-5.745, 2.71, 7.361], [-1.915, 2.71, 7.361], [-24.894, 2.71, 7.361], [-21.064, 4.062, 9.341], [-17.234, 4.062, 9.341], [-13.404, 4.062, 9.341], [-9.574, 4.062, 9.341], [-5.745, 4.062, 9.341], [-1.915, 4.062, 9.341], [-24.894, 4.062, 9.341], [-21.064, 1.354, 9.341], [-17.234, 1.354, 9.341], [-13.404, 1.354, 9.341], [-9.574, 1.354, 9.341], [-5.745, 1.354, 9.341], [-1.915, 1.354, 9.341], [-24.894, 1.354, 9.341], [-22.979, 0.0, 9.342], [-19.149, 0.0, 9.342], [-15.319, 0.0, 9.342], [-11.489, 0.0, 9.342], [-7.66, 0.0, 9.342], [-3.83, 0.0, 9.342], [0.0, 0.0, 9.342], [-23.03, 1.412, 11.196], [-19.149, 1.369, 11.175], [-15.268, 1.412, 11.196], [-11.486, 1.378, 11.282], [-7.707, 1.387, 11.2], [-3.782, 1.386, 11.2], [-0.003, 1.378, 11.282], [-22.888, 4.109, 11.309], [-19.149, 4.081, 11.458], [-15.41, 4.109, 11.309], [-11.481, 4.095, 11.274], [-7.58, 4.088, 11.299], [-3.91, 4.088, 11.3], [-0.008, 4.095, 11.274], [-21.05, 2.688, 11.234], [-17.248, 2.688, 11.234], [-13.391, 2.754, 11.286], [-9.576, 2.738, 11.274], [-5.745, 2.684, 11.229], [-1.913, 2.738, 11.274], [-24.906, 2.754, 11.285], [-21.189, 4.411, 13.893], [-17.109, 4.41, 13.894], [-13.453, 4.094, 13.199], [-9.499, 4.076, 13.2], [-5.744, 4.28, 13.705], [-1.99, 4.076, 13.199], [-24.844, 4.094, 13.2], [-21.059, 1.393, 13.008], [-17.239, 1.392, 13.008], [-13.418, 1.434, 13.248], [-9.509, 1.413, 13.235], [-5.745, 1.341, 12.991], [-1.98, 1.414, 13.234], [-24.879, 1.434, 13.247], [-22.998, 0.126, 13.097], [-19.149, 0.127, 13.28], [-15.3, 0.127, 13.097], [-11.481, 0.019, 13.18], [-7.643, 0.078, 13.114], [-3.845, 0.079, 13.114], [-0.007, 0.019, 13.18], [-27.008, 5.359, 16.77], [-24.796, 8.097, 15.276], [-32.551, 4.734, 15.979], [-28.986, 8.121, 15.197], [-38.092, 5.359, 16.771], [-36.113, 8.12, 15.198], [-43.504, 4.98, 16.119], [-40.308, 8.096, 15.277], [-48.407, 4.981, 16.119], [-45.955, 7.777, 16.468], [-27.154, 7.996, 19.097], [-24.33, 5.22, 18.972], [-32.549, 7.834, 18.851], [-29.975, 5.207, 18.824], [-37.943, 7.996, 19.098], [-35.123, 5.207, 18.824], [-43.223, 7.88, 18.953], [-40.769, 5.219, 18.971], [-48.684, 7.88, 18.954], [-45.954, 5.15, 19.039], [-27.186, 5.242, 21.805], [-24.506, 7.95, 21.805], [-32.548, 5.242, 21.805], [-29.867, 7.95, 21.805], [-37.91, 5.242, 21.805], [-35.229, 7.95, 21.805], [-43.272, 5.242, 21.805], [-40.591, 7.95, 21.805], [-48.633, 5.242, 21.805], [-45.952, 7.95, 21.805], [-27.186, 7.95, 24.58], [-24.506, 5.242, 24.58], [-32.548, 7.95, 24.58], [-29.867, 5.242, 24.58], [-37.91, 7.95, 24.58], [-35.229, 5.242, 24.58], [-43.272, 7.95, 24.58], [-40.591, 5.242, 24.58], [-48.633, 7.95, 24.58], [-45.952, 5.242, 24.58]]}, "notes_on_the_results": {"warnings": ["The ceramic's top, from which the height is taken, is at its highest F, and 0.71 Å above the bare face's. Of the atoms in its outer 1 Å, 3 of 14 F have risen by 0.52 to 0.71 Å, 3 of 7 Ca have risen by 0.16 to 0.26 Å and 3 of 14 F have sunk by 0.17 to 0.19 Å. The rest have kept their heights within 0.1 Å."]}, "run_times": ["search of a film's placings with PET-MAD (145 atoms): 238 s on 16 vCPUs (AMD EPYC).", "r²SCAN+rVV10 relaxation of a slab, 5 runs (40 to 145 atoms): 36 to 760 s each on 16 vCPUs (AMD EPYC, Intel Xeon).", "r²SCAN+rVV10 levels of a slab (145 atoms): 110 s on 16 vCPUs (Intel Xeon)."]}